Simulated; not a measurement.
{"kind": "the pinning of a ferroelectric domain wall by a point defect", "material": "HfO₂", "phase": "the polar orthorhombic phase (Pca2₁), with its long axis a, its polar and spacer layers of oxygen stacked along b, and its polar axis c. Its non-polar parent is taken as the cubic fluorite", "condition": "on its own relaxed lattice", "wall": "head-to-tail 90° wall on (011), a twin that exchanges b and c, by the operation (a,c,b)", "domains": "B is A under the operation (a,c,b) about a cation's site of the cubic fluorite. The tetragonal pattern is the oxygen columns' alternating shift along a.", "route": "As the wall moves, each oxygen stays within its own tetrahedron of cations.", "defect": "N in place of O, with a charge of −1", "site": "at (0.25, 0.75, 0.75) of the non-polar parent's cell. The oxygen's site has 3 cation neighbours in A and 3 in B", "method": "Plane-wave PAW DFT at 0 K, with no applied field and no zero-point energy, in our DFT code, whose builds are named with the runs below. The main method is r²SCAN+rVV10, on whose forces the structures were relaxed. The periodic cell has 264 sites and two walls, and is 39 Å long. Its vectors are held at the clean cell's, midway through a step. The defect repeats every 8.8 Å along the wall, one to 74 Å², and every energy is for that area. A uniform background balances its charge, with no correction. Its images make a charged sheet, whose field can attract a wall that is more polarisable than a domain. One wall was put at 4 places, 3.6 Å apart. At each, the defect began on its own site, wherever the switching had carried that, and its diffusion wasn't searched. Deep in a domain the defect lies 11.3 Å or more from either wall. Each time DFT relaxed it, the learned potential PET-MAD then relaxed 11 shaken copies, and DFT tried the lowest other forms that it found, and those from the wall's other places, if any. PET-MAD also relaxed up to 14 starts each time with one nearby oxygen moved by about 1 Å. DFT tried up to three low forms from those, and any like forms from the other places, short of a hop, which lowered none of the structures. Switching carries the defect along, and a wall that leaves it behind wasn't calculated. A wall's stated distance leaves out any slide or lean of under a fifth of a step. At its lowest place, the host's moves and any empty site count from a clean cell whose wall lies only about there, which can shift them by 0.1 Å or more. A climbing elastic band joins each place to the next. It began on the clean wall's path, and on another too where PET-MAD found a lower one from other orders of the moving rows. The values in r²SCAN, PBEsol, LDA and HSE06 are single points on the main method's structures, stretched to each one's own lattice, which tend to agree better than separate relaxations would. Our DFT code's energies are on a shifted 2×2×1 k-mesh, at a cutoff of 540 eV (510 in HSE06). Its search for lower electronic states was on for each of those points, which were closed shells, without spin.", "numerical_checks": "For 55 cases in AlN, GaN and ZnO, a cell of 1.5 or 2 times the area, with longer columns, changed 54 bindings by 0.012 eV on average (7% of their mean size, and 0.15 eV at most, though some under 0.04 eV rose by half or more), and one by 0.22 eV, or 46% (GaN's N vacancy with a charge of +3, which took another form in the wider cell). But the barrier through the defect, less the clean wall's, fell in 46 of the 47 that have one, on average by about 100% of its mean size, and in nine enough to change its sign. For three defects in PbTiO₃, at 2.25 times the area, those two changes were 27% and 87%. For six at HfO₂'s Pbca wall, at twice the area, they were 7% and 104%, and for a charged vacancy the second changed sign. At another of HfO₂'s (010) walls three bindings fell by 8 to 38%, most for a charged vacancy that had held the wall partway through a step. So barriers, and such bindings, hold only for the cell that is named. Other walls of fluorites, and the niobates, hadn't been compared so. In 16 cases VASP's bindings on the same structures differed by 4% on average. Three times as many shaken copies changed none of 15 defects in AlN, HfO₂ and PbTiO₃ by over 1 meV, but shakes can miss a lower form altogether. Only fluorites can have had such starts, and the method says if they did. ", "series": ["The head-to-tail 90° wall on (011), a twin that exchanges b and c, by the operation (a,c,b), moving so that each oxygen stays within its own tetrahedron of cations, in HfO₂, on its own relaxed lattice, with a defect at (0.25, 0.75, 0.75) of the non-polar parent's cell, in a supercell of 264 sites, changing the defect", "The head-to-tail 90° wall on (011), a twin that exchanges b and c, by the operation (a,c,b), moving so that each oxygen stays within its own tetrahedron of cations, with N in place of O, with a charge of −1, at (0.25, 0.75, 0.75) of the non-polar parent's cell, in a supercell of 264 sites, changing the crystal"], "lab_check": "No measured wall energy, barrier or binding energy was found for HfO₂ or ZrO₂, so these values are unchecked. Of the first twelve 180° walls calculated in Hf₀.₅Zr₀.₅O₂, the main method's lowest is the one that is locally Pbca, which is the one that has been imaged (PMC8814215). That is a weak test, since earlier calculations agree. A preprint's line scans find more La at two of HfO₂'s walls than in the domains (arXiv:2603.15041), and our mark, set beforehand, was that La paired with a vacancy binds by over 0.05 eV at more than half of the walls. It does so at four of the six that were calculated, one of them by only 0.07 eV, and the other two give no binding, since the vacancy hops. That too is weak, as it tests only a sign, and our rule for telling a hop was settled after those runs.", "doubts": ["Some of these results are doubtful; see the notes after them."], "frame": "The wall lies in the xy plane, with the domain A above it and B below, and a step moves it upwards, so that B grows. From the non-polar parent, A's cations are shifted against its anions towards +x, and B's towards −x, and at a 90° wall both towards +z as well. A row is a line of atoms along x.", "meanings": "The binding energy is how far the lowest of the wall's places lies below the defect deep in the domain that it prefers. It's about zero or negative for a defect that repels the wall. It's counted from the named site, and another may be far lower even in a domain. The highest climb is the largest rise from any place to a later one as the wall passes, where steps beyond those calculated are taken to have the clean barrier.", "binding_energy_eV": {"r²SCAN+rVV10": 0.13, "r²SCAN": 0.12, "PBEsol": 0.126, "LDA": 0.141, "HSE06": 0.145}, "energy_deep_in_B_less_that_deep_in_A_eV": {"r²SCAN+rVV10": 0.0, "r²SCAN": 0.0, "PBEsol": 0.001, "LDA": 0.001, "HSE06": 0.0}, "clean_wall's_barrier_eV": {"r²SCAN+rVV10": 0.069, "r²SCAN": 0.064, "PBEsol": 0.079, "LDA": 0.088, "HSE06": 0.06}, "highest_climb_to_pass_the_defect_upwards_and_downwards_eV": {"r²SCAN+rVV10": [0.199, 0.245], "r²SCAN": [0.184, 0.224], "PBEsol": [0.205, 0.245], "LDA": [0.23, 0.27], "HSE06": [0.205, 0.241]}, "agreement": "The methods agree on the sign of the defect's binding energy to the wall, and span 17% of the largest value. The methods agree on the sign of the highest climb to pass the defect, in the harder direction, less the clean wall's barrier, and span 12% of the largest value.", "as_the_wall_passes": {"states": ["defect deep in A", "wall 4.2 Å below the defect", "top of band 1", "wall 0.6 Å below the defect", "top of band 2", "wall 6.5 Å above the defect", "defect deep in B"], "energies_eV": {"r²SCAN+rVV10": [0.0, 0.06, 0.115, -0.13, 0.043, -0.034, 0.0], "r²SCAN": [0.0, 0.05, 0.104, -0.12, 0.048, -0.021, 0.0], "PBEsol": [0.0, 0.049, 0.119, -0.126, 0.061, -0.021, 0.001], "LDA": [0.0, 0.055, 0.129, -0.141, 0.06, -0.032, 0.001], "HSE06": [0.0, 0.05, 0.095, -0.145, 0.038, -0.022, 0.0]}}, "in_r²SCAN+rVV10": {"clean_wall_energy_mJ_per_m2": 348, "single_domain": {"lattice_Å": {"a": 5.231, "b": 5.018, "c": 5.043}, "change_of_polarisation_as_the_wall_passes_by_Berry_phases_µC_per_cm2": 76.6}, "deep_in_A": {"N in place of O": {"distances_to_the_nearest_counter_ions_Å": [2.0, 2.06, 2.06, 3.23], "Bader_charge": -1.7}, "furthest_move_of_a_host_atom": "Hf, by 0.08 Å"}, "deep_in_B": {"N in place of O": {"distances_to_the_nearest_counter_ions_Å": [2.0, 2.06, 2.06, 3.23], "Bader_charge": -1.7}, "furthest_move_of_a_host_atom": "Hf, by 0.08 Å"}, "at_the_lowest_of_the_wall's_places": {"N in place of O": {"distances_to_the_nearest_counter_ions_Å": [2.03, 2.07, 2.22, 2.39], "Bader_charge": -1.75}, "furthest_move_of_a_host_atom": "O, by 0.18 Å"}}, "from_the_last_filled_level_to_the_first_empty_one_on_the_k-mesh_deep_in_A_deep_in_B_and_at_the_lowest_place_eV": {"about": "The charged sheet bends the bands across this cell, which can narrow these by 1 eV or more, and in a squat cell its images can widen them. So they're neither the crystal's gap nor a lone defect's level.", "r²SCAN+rVV10": [3.72, 3.71, 4.01], "HSE06": [4.6, 4.6, 4.98], "with_the_walls_and_no_defect": {"r²SCAN+rVV10": 4.98, "HSE06": 6.11}}, "structure_in_r²SCAN+rVV10": {"about": "The atoms within 3.9 Å of the defect at the lowest of the wall's places, in Å from it.", "atoms": ["N 0.000 0.000 0.000", "Hf -0.213 -1.073 -1.714", "Hf 0.104 -0.799 1.904", "Hf -1.675 1.447 0.150", "Hf 1.751 1.618 0.081", "O -0.015 2.508 -0.505", "O 1.532 0.798 1.904", "O -1.933 0.534 -1.678", "O -1.785 0.434 1.980", "O 0.006 -2.812 -0.486", "O 1.765 -1.850 1.411", "O 2.227 0.903 -1.869", "O -1.538 -2.155 1.702", "O 1.771 -1.747 -2.175", "O -0.020 0.259 -3.361", "O -2.002 -2.101 -1.970", "O 3.506 0.096 0.188", "O -3.626 0.099 0.197", "O 0.011 0.190 3.822", "O -1.530 3.066 1.712"]}, "notes_on_the_results": {"doubts": ["The potential steps by 0.10 V at the wall, and the periodic cell distorts that, which can move this charged defect's energies by about 0.05 eV.", "At 1 of its places the flat wall was no minimum, and all or part of it moved with no barrier."]}, "run_times": ["r²SCAN+rVV10 relaxation of the unit cell in our DFT code, with starts or steps proposed by the learned potential PET-MAD, and its Berry phases (12 atoms): 73 s on 8 vCPUs (AMD EPYC).", "r²SCAN+rVV10 relaxations and elastic bands of a clean wall in our DFT code, with starts or steps proposed by the learned potential PET-MAD (132 atoms): 3,622 s on 8 vCPUs (AMD EPYC).", "r²SCAN+rVV10 single points in our DFT code, with a search for lower electronic states (132 atoms): 1,053 s on 8 vCPUs (AMD EPYC).", "r²SCAN+rVV10 relaxations and elastic bands of the clean wall in the defect's cell, in our DFT code, with starts or steps proposed by the learned potential PET-MAD (264 atoms): 4,125 s on 32 vCPUs (AMD EPYC).", "r²SCAN+rVV10 relaxations of the defect with the wall at one place, in our DFT code, with starts or steps proposed by the learned potential PET-MAD, 6 runs (264 atoms): 449 to 2,844 s each on 16 vCPUs (AMD EPYC, Intel Xeon).", "r²SCAN+rVV10 relaxations in our DFT code, where the defect's forms at the wall's places differed, from each other's (264 atoms): 3,884 s on 16 vCPUs (Intel Xeon 6975P-C).", "a search by the learned potential PET-MAD for forms of the defect with one anion moved far, and r²SCAN+rVV10 relaxations in our DFT code of any low ones, 6 runs: 133 to 259 s each on 16 vCPUs (Intel Xeon, Intel Xeon 6975P-C, Intel Xeon Platinum 8124M).", "r²SCAN+rVV10 elastic bands of one step of the wall, in our DFT code, with starts or steps proposed by the learned potential PET-MAD, 2 runs (264 atoms): 4,456 to 4,971 s each on 16 vCPUs (AMD EPYC, Intel Xeon).", "r²SCAN+rVV10 single points in our DFT code, with a search for lower electronic states, 2 runs (264 atoms): 2,126 to 4,312 s each on 16 vCPUs (AMD EPYC, Intel Xeon).", "r²SCAN relaxation of the unit cell in our DFT code, with starts or steps proposed by the learned potential PET-MAD, and its Berry phases (12 atoms): 61 s on 8 vCPUs (AMD EPYC).", "r²SCAN single points in our DFT code, with a search for lower electronic states, 2 runs (264 atoms): 1,973 to 3,697 s each on 16 vCPUs (AMD EPYC, Intel Xeon).", "PBEsol relaxation of the unit cell in our DFT code, with starts or steps proposed by the learned potential PET-MAD, and its Berry phases (12 atoms): 63 s on 8 vCPUs (AMD EPYC).", "PBEsol single points in our DFT code, with a search for lower electronic states, 2 runs (264 atoms): 509 to 2,305 s each on 16 vCPUs (AMD EPYC, Intel Xeon Platinum 8488C).", "LDA relaxation of the unit cell in our DFT code, with starts or steps proposed by the learned potential PET-MAD, and its Berry phases (12 atoms): 55 s on 8 vCPUs (AMD EPYC).", "LDA single points in our DFT code, with a search for lower electronic states, 2 runs (264 atoms): 508 to 1,818 s each on 16 vCPUs (AMD EPYC, AMD EPYC 9755).", "HSE06 relaxation of the unit cell in our DFT code, with starts or steps proposed by the learned potential PET-MAD (12 atoms): 63 s on 8 vCPUs (AMD EPYC).", "HSE06 single points in our DFT code, with a search for lower electronic states, 2 runs (264 atoms): 263 to 341 s each on one H100."]}